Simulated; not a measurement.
{"formula": "CaMnF5", "space_group": "C2/c", "property": "band gap", "method": {"name": "HSE06, without phonons or spin–orbit coupling", "program": "dft", "known_error": "In our tests on 44 magnetic insulators of 3d metals, HSE06 missed the measured gap, mostly an edge of absorption, by 0.7 eV on average, and was usually too wide."}, "notes": ["Whether the gap is direct is judged in the zone of the magnetic cell, which is twice as large as the crystal's primitive cell and folds its bands.", "Excitations within a partly filled d shell can absorb light far below this gap.", "The remaining notes are on the crystal's structure and ground state.", "r²SCAN+U can choose the wrong magnetic order, or give one to a crystal that really has none."], "values": {"band_gap_eV": 3.86, "gap_type": "indirect", "least_direct_gap_eV": 4.0, "sizes_of_the_largest_moments_within_atomic_spheres_μB": {"Mn": 3.26}}, "structure": {"cell": {"a": 9.008, "b": 6.377, "c": 7.876, "beta": 116.19}, "sites": [["Ca", "4e", 0, 0.4552, 0.25], ["Mn", "4a", 0, 0, 0], ["F", "4e", 0, 0.0946, 0.25], ["F", "8f", 0.0103, 0.2971, 0.9681], ["F", "8f", 0.2253, 0.0161, 0.6167]], "relaxed_in": "r²SCAN+U (U = 1.7 eV on Mn)", "starting_structure": "a measured one from the Crystallography Open Database"}, "ground_state": {"method": "r²SCAN+U", "program": "dft", "energy_above_hull_meV_per_atom": 0, "band_gap_eV": 2.05, "magnetic_order": "antiferromagnetic"}, "notes_on_the_results": {"notes": ["The remaining notes are on the crystal's structure and ground state.", "The crystal's relaxation began in space group P2/c with 28 atoms in the primitive cell, and ended within 0.03 Å of the higher symmetry of space group C2/c."]}, "run_times": {"this_property": ["HSE06 single point with band energies (28 atoms, 24 k-points, bands at 6 k-points, spin-polarised): 63 s on 16 vCPUs (AMD EPYC)."]}}